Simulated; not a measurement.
{"material": "amorphous SiO₂/largely crystalline HfO₂ with an oxide layer of 75% Mg and 25% Sr", "family": "dipole layers between amorphous silica and largely crystalline hafnia", "design": {"dopant": "Sr", "codopant": "Mg", "share": 75}, "added_cations_1e14_per_cm2": {"Mg": 5.44, "Sr": 1.81}, "method": "Learned potentials made this structure. NEP89 quenched the two films, and PET-MAD relaxed them, and then, with every mass set to 25 u, melted the middle of the stack at 5000 K, held it at 3200 K for 4.5 ps, cooled it to 1400 K in 9 ps and then to 100 K, and relaxed it. r²SCAN at 500 eV (PAW, Γ point, dipole correction) then relaxed it for up to 12 steps, towards 0.12 eV/Å. Atoms tagged 0 stayed where the potentials put them, and those tagged 2 moved as one body. The undoped stacks' and crystalline oxides' values were calculated beforehand in the DFT code, with the same PAW files. A threshold shift is the vacuum step of a blank, which is the same stack with a layer of HfO₂, less this stack's.", "check_against_measurements": "This method missed its check: for six elements, differences between mean shifts were 0.32 V off, where 0.25 was allowed and predicting no change gives 0.44. That supports a large change's direction, and not its size. The other quantities are unchecked. Measured with Sr alone, in other stacks: the most negative of five caps of unknown dose (Kirsch et al., Applied Physics Letters, 2008), whose shifts were 0.25 to 0.6 V in size (Sivasubramani et al., VLSI Symposium 2007).", "limits": "There is no silicon channel, gate metal or fixed charge, and the layer was put at the interface by hand. The potentials have no explicit long-range electrostatics. PET-MAD's energies favour large dipoles more than r²SCAN's do, so it probably exaggerates differences between layers. The slab's free faces can set its gap. The melt's height is fixed by an assumed volume for each oxide, which the added thickness mostly repeats.", "note": "This is one small glass. Its step scatters from glass to glass by 0.6 to 1.2 V, depending on the layer, so only the mean of many is a prediction. A state's shares are as the DFT code divides it among the atoms, and another division would give other shares.", "zero_of_the_shifts": "The blank only adds HfO₂ to HfO₂, which should shift nothing, yet its vacuum step lies 0.26 ± 0.05 V from that of the stack with no layer, for an unknown cause. So the zero of these shifts is unsure by about that much, and those from the blank were mostly more negative than the measured ones.", "threshold_shift_of_all_cells_V": {"mean": -0.595, "standard_error": 0.08, "cells": 128, "mean_from_the_stack_with_no_layer": -0.33}, "r2SCAN": {"vacuum_step_hafnia_less_silica_eV": 0.232, "slab_gap_eV": 3.952, "highest_filled_state_shares": {"O": 0.95, "Si": 0.0, "Hf": 0.05, "Sr": 0.0, "Mg": 0.0}, "lowest_empty_state_shares": {"O": 0.69, "Si": 0.26, "Hf": 0.01, "Sr": 0.02, "Mg": 0.01}, "threshold_shift_V": -1.116, "largest_force_left_eV_per_angstrom": 0.972, "dopants": {"Mg": {"effective_coordination_number": 4.41, "oxygen_bond_angstrom": 2.026, "share_of_its_oxygens_on_Si": 0.33, "share_of_its_oxygens_on_Hf": 0.81}, "Sr": {"effective_coordination_number": 5.42, "oxygen_bond_angstrom": 2.525, "share_of_its_oxygens_on_Si": 0.75, "share_of_its_oxygens_on_Hf": 0.42}}, "Si_O_Si_bridges": 41, "oxygens_on_one_Si": 14, "O_O_bonds": 0}, "structure_from_the_learned_potentials": {"cell_angstrom": [10.5, 10.5, 28.0], "elements": "O Si O O O O Si O O O Si O O Si O O Si Si Si O O Si O O O Si Si O Si O O O Si O O Si Si O O Si O Si O Si O O O O Si Si O O Si O O Si O O Si O O O O O O O Si O O O Si O O O Hf O O O O O Hf O O Hf O O Hf O O O Hf O O O Hf O O O Hf O Hf O O O O O O O O O O O Hf O O Hf Hf Hf O O Hf O O Hf Hf Hf Hf Hf Hf Hf O O O Hf Hf Hf O O O O O O Hf O Sr Sr Mg O O Mg Mg O O O O O Mg O Mg Mg", "tags": "0100100010110011011101001011001101001001100010000001001000010111011011111122122211121122122121122121112221121222221121222221212221111111211112121111111111111111", "positions_angstrom": [[7.891, 5.193, 6.214], [9.249, 2.062, 10.618], [6.822, 0.282, 7.944], [1.609, 0.13, 7.894], [2.362, 1.333, 9.824], [0.536, 1.276, 5.773], [8.693, 3.921, 6.878], [8.406, 7.182, 7.915], [2.187, 9.558, 11.054], [0.491, 7.145, 7.808], [8.761, 4.796, 9.942], [7.868, 1.832, 9.729], [2.058, 3.404, 5.264], [9.74, 7.282, 8.854], [9.609, 6.14, 9.99], [6.997, 8.968, 9.931], [4.563, 2.6, 8.153], [1.478, 8.131, 10.604], [0.943, 6.158, 15.401], [7.239, 5.064, 10.364], [5.439, 8.671, 7.647], [1.095, 1.836, 15.724], [3.94, 5.146, 5.125], [1.858, 6.798, 5.534], [2.869, 5.088, 9.766], [4.308, 0.776, 5.824], [5.886, 5.849, 10.742], [1.888, 1.328, 14.422], [6.03, 9.64, 8.798], [7.02, 7.79, 5.741], [3.749, 0.897, 11.943], [0.37, 7.612, 14.919], [7.302, 1.797, 8.21], [0.015, 8.401, 9.843], [4.41, 7.724, 5.379], [0.564, 7.515, 6.211], [7.016, 8.498, 11.544], [9.622, 7.086, 5.583], [4.414, 2.258, 5.075], [3.608, 4.013, 10.739], [8.914, 1.416, 12.021], [1.221, 1.483, 8.697], [6.127, 2.892, 8.25], [3.434, 6.524, 5.861], [1.458, 7.198, 11.917], [3.928, 3.719, 7.198], [5.436, 10.142, 5.467], [4.317, 1.161, 7.416], [8.194, 6.815, 6.335], [3.628, 3.622, 5.609], [8.135, 2.38, 6.926], [1.483, 5.982, 16.948], [0.884, 2.815, 6.193], [3.536, 6.479, 7.471], [10.338, 1.548, 9.523], [1.424, 10.497, 6.272], [8.848, 4.271, 8.439], [2.868, 0.084, 5.536], [5.616, 8.594, 6.03], [9.439, 3.667, 10.871], [0.703, 9.109, 5.954], [6.171, 7.102, 11.699], [10.188, 5.185, 15.036], [4.716, 10.275, 9.733], [10.112, 3.799, 6.105], [4.228, 2.862, 9.746], [3.504, 6.416, 9.049], [1.507, 2.741, 7.709], [5.078, 6.43, 9.472], [8.478, 8.194, 12.148], [3.271, 0.219, 10.592], [2.618, 7.641, 9.547], [2.836, 8.404, 18.205], [5.288, 9.033, 17.907], [10.156, 0.665, 21.395], [8.408, 10.049, 21.108], [8.512, 0.938, 17.432], [6.656, 9.727, 22.92], [8.407, 7.326, 20.916], [8.404, 2.076, 20.909], [9.193, 4.053, 16.308], [1.116, 0.727, 16.985], [1.727, 3.082, 16.57], [4.905, 8.58, 22.497], [10.183, 5.997, 19.342], [7.2, 8.482, 14.734], [1.405, 8.581, 22.501], [1.404, 4.803, 21.111], [4.02, 3.428, 14.967], [4.905, 10.05, 21.106], [8.405, 3.327, 22.495], [5.133, 3.661, 17.143], [8.406, 4.801, 21.109], [5.357, 1.462, 13.821], [8.592, 7.094, 18.679], [3.157, 2.034, 22.864], [3.16, 7.286, 22.873], [8.301, 5.664, 17.225], [6.656, 5.914, 21.4], [3.103, 0.933, 19.14], [9.013, 8.268, 14.08], [10.088, 2.308, 15.283], [4.903, 4.802, 21.11], [6.652, 7.286, 22.868], [6.654, 2.035, 22.863], [3.112, 6.1, 19.372], [6.801, 3.389, 18.875], [4.902, 7.327, 20.913], [10.395, 8.332, 18.35], [4.903, 2.076, 20.909], [10.152, 2.033, 22.868], [1.405, 10.051, 21.108], [3.155, 0.665, 21.394], [1.402, 7.329, 20.918], [4.009, 9.544, 15.18], [8.446, 2.23, 18.891], [8.407, 8.579, 22.499], [3.342, 4.508, 16.574], [3.154, 9.727, 22.921], [1.402, 2.078, 20.911], [4.904, 3.327, 22.495], [10.157, 9.726, 22.924], [10.153, 7.284, 22.877], [1.395, 7.103, 18.731], [10.155, 5.917, 21.403], [1.512, 2.118, 18.641], [1.404, 3.329, 22.497], [6.657, 0.664, 21.393], [3.154, 5.917, 21.402], [6.8, 10.277, 17.547], [8.051, 8.804, 17.8], [7.453, 3.385, 15.633], [6.612, 0.852, 19.282], [5.721, 2.378, 15.612], [4.617, 7.316, 18.68], [4.888, 2.396, 18.791], [6.654, 4.475, 22.922], [6.597, 6.425, 19.186], [4.954, 1.155, 17.168], [10.274, 0.983, 19.338], [4.62, 6.069, 17.124], [10.155, 4.474, 22.925], [5.731, 9.875, 14.353], [3.153, 4.475, 22.924], [6.083, 1.48, 11.564], [1.915, 9.409, 13.891], [3.369, 2.225, 13.458], [2.266, 5.636, 14.604], [3.108, 3.463, 18.571], [6.435, 5.036, 17.722], [9.306, 1.246, 13.897], [6.24, 9.67, 12.341], [9.838, 9.957, 14.121], [4.945, 4.711, 11.426], [6.799, 0.485, 15.594], [2.691, 3.704, 12.018], [3.614, 10.004, 17.346], [9.924, 3.316, 18.051], [9.977, 10.141, 17.853], [2.018, 5.492, 12.698]]}, "structure_after_r2SCAN": {"cell_angstrom": [10.5, 10.5, 28.0], "elements": "O Si O O O O Si O O O Si O O Si O O Si Si Si O O Si O O O Si Si O Si O O O Si O O Si Si O O Si O Si O Si O O O O Si Si O O Si O O Si O O Si O O O O O O O Si O O O Si O O O Hf O O O O O Hf O O Hf O O Hf O O O Hf O O O Hf O O O Hf O Hf O O O O O O O O O O O Hf O O Hf Hf Hf O O Hf O O Hf Hf Hf Hf Hf Hf Hf O O O Hf Hf Hf O O O O O O Hf O Sr Sr Mg O O Mg Mg O O O O O Mg O Mg Mg", "tags": "0100100010110011011101001011001101001001100010000001001000010111011011111122122211121122122121122121112221121222221121222221212221111111211112121111111111111111", "positions_angstrom": [[7.891, 5.193, 6.214], [9.262, 2.074, 10.664], [6.822, 0.282, 7.944], [1.609, 0.13, 7.894], [2.425, 1.348, 9.765], [0.536, 1.276, 5.773], [8.693, 3.921, 6.878], [8.406, 7.182, 7.915], [2.088, 9.612, 11.002], [0.491, 7.145, 7.808], [8.722, 4.815, 9.938], [7.943, 1.85, 9.671], [2.058, 3.404, 5.264], [9.74, 7.282, 8.854], [9.562, 6.168, 10.005], [7.048, 9.003, 9.934], [4.563, 2.6, 8.153], [1.415, 8.177, 10.517], [1.237, 6.679, 14.995], [7.172, 5.066, 10.288], [5.439, 8.671, 7.647], [1.182, 2.355, 15.213], [3.94, 5.146, 5.125], [1.858, 6.798, 5.534], [2.859, 5.206, 9.642], [4.308, 0.776, 5.824], [5.892, 5.953, 10.744], [1.895, 1.764, 13.93], [6.03, 9.64, 8.798], [7.02, 7.79, 5.741], [3.756, 0.811, 11.915], [0.426, 8.074, 14.868], [7.302, 1.797, 8.21], [-0.063, 8.474, 9.772], [4.41, 7.724, 5.379], [0.564, 7.515, 6.211], [7.048, 8.627, 11.608], [9.622, 7.086, 5.583], [4.414, 2.258, 5.075], [3.56, 4.173, 10.653], [8.84, 1.474, 12.05], [1.221, 1.483, 8.697], [6.127, 2.892, 8.25], [3.434, 6.524, 5.861], [1.358, 7.168, 11.725], [3.928, 3.719, 7.198], [5.436, 10.142, 5.467], [4.317, 1.161, 7.416], [8.194, 6.815, 6.335], [3.628, 3.622, 5.609], [8.135, 2.38, 6.926], [1.68, 6.352, 16.53], [0.884, 2.815, 6.193], [3.536, 6.479, 7.471], [10.383, 1.555, 9.582], [1.424, 10.497, 6.272], [8.848, 4.271, 8.439], [2.868, 0.084, 5.536], [5.616, 8.594, 6.03], [9.416, 3.698, 10.859], [0.703, 9.109, 5.954], [6.33, 7.149, 11.711], [10.72, 5.59, 14.296], [4.699, 10.272, 9.667], [10.112, 3.799, 6.105], [4.213, 2.96, 9.724], [3.503, 6.562, 9.041], [1.507, 2.741, 7.709], [5.058, 6.633, 9.528], [8.37, 8.496, 12.564], [3.259, 0.19, 10.547], [2.591, 7.802, 9.433], [3.087, 8.892, 17.585], [5.584, 9.628, 17.514], [10.422, 1.167, 20.746], [8.674, 10.55, 20.46], [8.746, 1.416, 16.711], [6.922, 10.228, 22.271], [8.673, 7.827, 20.268], [8.67, 2.577, 20.26], [9.403, 4.636, 15.545], [1.286, 1.219, 16.428], [1.856, 3.577, 16.07], [5.171, 9.081, 21.849], [10.387, 6.508, 18.667], [6.818, 9.249, 14.816], [1.67, 9.083, 21.852], [1.67, 5.304, 20.462], [4.072, 3.942, 14.506], [5.171, 10.552, 20.457], [8.671, 3.828, 21.846], [5.384, 4.255, 16.565], [8.672, 5.302, 20.46], [5.329, 2.042, 13.339], [8.886, 7.648, 18.035], [3.422, 2.536, 22.216], [3.426, 7.787, 22.224], [8.575, 6.429, 16.311], [6.921, 6.416, 20.751], [3.37, 1.356, 18.49], [8.781, 8.718, 14.6], [10.2, 2.846, 14.736], [5.169, 5.303, 20.461], [6.918, 7.788, 22.219], [6.92, 2.536, 22.214], [3.364, 6.603, 18.725], [7.048, 3.932, 18.258], [5.167, 7.828, 20.264], [10.614, 8.948, 18.012], [5.169, 2.577, 20.26], [10.418, 2.535, 22.219], [1.671, 10.552, 20.459], [3.421, 1.167, 20.745], [1.668, 7.83, 20.27], [3.886, 10.175, 14.894], [8.651, 2.696, 18.223], [8.673, 9.08, 21.85], [3.548, 5.078, 16.095], [3.42, 10.229, 22.272], [1.668, 2.58, 20.262], [5.17, 3.828, 21.846], [10.423, 10.227, 22.275], [10.418, 7.785, 22.228], [1.639, 7.663, 18.174], [10.421, 6.418, 20.754], [1.837, 2.553, 18.061], [1.669, 3.83, 21.848], [6.923, 1.165, 20.744], [3.42, 6.418, 20.753], [7.084, 10.717, 16.725], [8.467, 9.228, 16.711], [7.653, 3.977, 14.908], [6.928, 1.313, 18.565], [5.878, 3.032, 15.007], [4.875, 7.846, 18.064], [5.238, 2.918, 18.163], [6.92, 4.976, 22.274], [6.915, 6.968, 18.508], [5.274, 1.698, 16.516], [10.492, 1.572, 18.672], [4.899, 6.641, 16.492], [10.42, 4.975, 22.276], [5.529, 10.491, 13.953], [3.419, 4.976, 22.276], [6.023, 1.68, 11.209], [1.793, 9.861, 13.669], [3.415, 2.552, 13.13], [2.61, 6.301, 14.232], [3.399, 3.911, 17.997], [6.713, 5.629, 17.037], [8.856, 1.546, 14.148], [6.072, 9.82, 12.122], [9.742, 10.332, 14.429], [4.891, 4.836, 11.373], [7.011, 1.203, 14.832], [2.568, 3.837, 11.848], [3.852, 10.547, 16.892], [9.847, 3.998, 17.319], [10.226, 10.647, 17.136], [1.665, 5.497, 12.684]]}, "run_times": ["melt and quench of 2 cells with the learned potential PET-MAD, 64 runs (160 atoms): 2,382 to 5,599 s each on 4 vCPUs (AMD EPYC, Intel Xeon).", "r²SCAN relaxation, 128 runs (160 atoms): 110 to 929 s each on 16 vCPUs (AMD EPYC, Intel Xeon).", "HSE06 single point, 4 runs (160 atoms): 426 to 671 s each on 16 vCPUs (AMD EPYC)."]}